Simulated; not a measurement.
{"material": "amorphous P₀.₇Ti₀.₃O₂.₃₅ on 4H-SiC", "family": "amorphous insulators on GaN and silicon carbide", "design": {"channel": "4H-SiC", "host": "P", "guest": "Ti", "share": 0.3, "nitrogen": 0}, "what": "one periodic stack of amorphous P₀.₇Ti₀.₃O₂.₃₅ and 4H-SiC(0001), with two interfaces", "formula": "Ti9C120H24O85P22Si120", "method": "Quenched from the melt with the learned potential PET-MAD, and partly relaxed in r²SCAN with the channel's inner planes held. The barriers use this stack's line-up, HSE06 edges for the channel, and dielectric-dependent PBE0 edges for the vibrating glass. The channel is two mirrored halves, whose backs are capped with hydrogen and face each other across a gap.", "check_against_measurements": {"summary": "Barriers for holes were compared with 18 photoemission values from three groups, mostly of simple oxides on GaN. A change of insulator within one group's values was 0.63 eV off, against 1.03 eV for predicting no change, but among the metal oxides alone it was hardly better than predicting no change. Barriers for electrons failed the same check (1.6 eV off, no better than no change), and oxynitrides, the interface's own dipole and the other properties are unchecked.", "properties": {"barrier for holes": {"bar": "missed, with an error in a change of 0.63 eV, where 0.5 was allowed and predicting no change gives 1.03", "least_change_taken_as_resolved": "0.65 eV"}}, "failed": {"barrier for electrons": "an error in a change of 1.63 eV, against a bar of 0.50 and 1.60 for predicting no change"}}, "known_limit": "Against 12 measured cases on GaN and SiC, ten of this method's conduction edges were within about 0.8 eV, as often high as low. MgO's was about 3 eV too low, and that of an oxide of Al and Ti 1.5 eV too high. So a change in the barrier for electrons between insulators was no better than predicting none.", "caveats": ["By our own rule, a cell is partly crystallised if its cations' strongest Bragg peak is over half a perfect crystal's. Glassy ones have 0.15 to 0.4 of it, and some lie between.", "The hybrid's gaps of these glasses can miss those of real films by about 2 eV either way. Silica's is 9.9 eV against a measured 8.9 (Afanas'ev and Stesmans, 2000), and MgO's barriers on GaN are 2.3 eV for holes and 0.1 for electrons, against a measured 1.2 and 2.8 (Supardan and colleagues, 2019)."], "quench_ps": 13.8, "partly_crystallised": false, "strongest_bragg_peak_of_the_cations": 0.313, "barriers_ev": {"electrons": 2.359, "holes": 0.682}, "r2scan_gap_at_one_k_point_ev": 0.035, "largest_force_left_ev_angstrom": 0.054, "structure_from_learned_potential": {"lattice_angstrom": [[9.228, 5.328, 0.0], [-9.228, 5.328, 0.0], [0.0, 0.0, 47.047]], "sites_fractional": [["Si", 0.0009, 0.5052, 0.5815], ["Si", 0.1764, 0.8379, 0.5809], ["Si", 0.9982, 0.0046, 0.582], ["Si", 0.1586, 0.3432, 0.5856], ["Si", 0.3394, 0.6725, 0.5815], ["Si", 0.3264, 0.1598, 0.5841], ["Si", 0.4998, 0.5081, 0.584], ["Si", 0.6644, 0.8349, 0.5813], ["Si", 0.5045, 0.0054, 0.5796], ["Si", 0.6672, 0.3321, 0.5832], ["Si", 0.8418, 0.6825, 0.5845], ["Si", 0.8295, 0.1681, 0.5801], ["C", 0.1702, 0.669, 0.5687], ["C", 0.3374, 0.0049, 0.5677], ["C", 0.1654, 0.1745, 0.5717], ["C", 0.3311, 0.5009, 0.5698], ["C", 0.5017, 0.8379, 0.5676], ["C", 0.4976, 0.3346, 0.573], ["C", 0.6699, 0.6699, 0.5697], ["C", 0.8317, 0.0014, 0.5687], ["C", 0.6675, 0.1719, 0.5668], ["C", 0.832, 0.507, 0.5715], ["C", 0.0072, 0.841, 0.5694], ["C", 0.9962, 0.3359, 0.5687], ["Si", 0.1676, 0.667, 0.5286], ["Si", 0.334, 0.001, 0.5282], ["Si", 0.1667, 0.1688, 0.5299], ["Si", 0.3324, 0.4994, 0.5294], ["Si", 0.5002, 0.8339, 0.5281], ["Si", 0.4992, 0.3334, 0.5301], ["Si", 0.6675, 0.6669, 0.5292], ["Si", 0.8328, 0.9998, 0.5285], ["Si", 0.6669, 0.1678, 0.5277], ["Si", 0.8326, 0.5014, 0.5297], ["Si", 0.001, 0.8345, 0.529], ["Si", 0.9998, 0.3338, 0.5287], ["C", 0.1667, 0.5, 0.5157], ["C", 0.3333, 0.8333, 0.5157], ["C", 0.1667, 1.0, 0.5157], ["C", 0.3333, 0.3333, 0.5157], ["C", 0.5, 0.6667, 0.5157], ["C", 0.5, 0.1667, 0.5157], ["C", 0.6667, 0.5, 0.5157], ["C", 0.8333, 0.8333, 0.5157], ["C", 0.6667, 1.0, 0.5157], ["C", 0.8333, 0.3333, 0.5157], ["C", 0.0, 0.6667, 0.5157], ["C", 0.0, 0.1667, 0.5157], ["Si", 0.1667, 0.5, 0.4755], ["Si", 0.3333, 0.8333, 0.4755], ["Si", 0.1667, 1.0, 0.4755], ["Si", 0.3333, 0.3333, 0.4755], ["Si", 0.5, 0.6667, 0.4755], ["Si", 0.5, 0.1667, 0.4755], ["Si", 0.6667, 0.5, 0.4755], ["Si", 0.8333, 0.8333, 0.4755], ["Si", 0.6667, 1.0, 0.4755], ["Si", 0.8333, 0.3333, 0.4755], ["Si", 0.0, 0.6667, 0.4755], ["Si", 0.0, 0.1667, 0.4755], ["C", 0.1667, 0.6667, 0.462], ["C", 0.3333, 0.0, 0.462], ["C", 0.1667, 0.1667, 0.462], ["C", 0.3333, 0.5, 0.462], ["C", 0.5, 0.8333, 0.462], ["C", 0.5, 0.3333, 0.462], ["C", 0.6667, 0.6667, 0.462], ["C", 0.8333, 0.0, 0.462], ["C", 0.6667, 0.1667, 0.462], ["C", 0.8333, 0.5, 0.462], ["C", 0.0, 0.8333, 0.462], ["C", 0.0, 0.3333, 0.462], ["Si", 0.1667, 0.6667, 0.4219], ["Si", 0.3333, 0.0, 0.4219], ["Si", 0.1667, 0.1667, 0.4219], ["Si", 0.3333, 0.5, 0.4219], ["Si", 0.5, 0.8333, 0.4219], ["Si", 0.5, 0.3333, 0.4219], ["Si", 0.6667, 0.6667, 0.4219], ["Si", 0.8333, 0.0, 0.4219], ["Si", 0.6667, 0.1667, 0.4219], ["Si", 0.8333, 0.5, 0.4219], ["Si", 0.0, 0.8333, 0.4219], ["Si", 0.0, 0.3333, 0.4219], ["C", 1.0, 0.5, 0.4087], ["C", 0.1667, 0.8333, 0.4087], ["C", 0.0, 0.0, 0.4087], ["C", 0.1667, 0.3333, 0.4087], ["C", 0.3333, 0.6667, 0.4087], ["C", 0.3333, 0.1667, 0.4087], ["C", 0.5, 0.5, 0.4087], ["C", 0.6667, 0.8333, 0.4087], ["C", 0.5, 1.0, 0.4087], ["C", 0.6667, 0.3333, 0.4087], ["C", 0.8333, 0.6667, 0.4087], ["C", 0.8333, 0.1667, 0.4087], ["Si", 1.0, 0.5, 0.3684], ["Si", 0.1667, 0.8333, 0.3684], ["Si", 0.0, 0.0, 0.3684], ["Si", 0.1667, 0.3333, 0.3684], ["Si", 0.3333, 0.6667, 0.3684], ["Si", 0.3333, 0.1667, 0.3684], ["Si", 0.5, 0.5, 0.3684], ["Si", 0.6667, 0.8333, 0.3684], ["Si", 0.5, 1.0, 0.3684], ["Si", 0.6667, 0.3333, 0.3684], ["Si", 0.8333, 0.6667, 0.3684], ["Si", 0.8333, 0.1667, 0.3684], ["C", 0.1667, 0.6667, 0.355], ["C", 0.3333, 0.0, 0.355], ["C", 0.1667, 0.1667, 0.355], ["C", 0.3333, 0.5, 0.355], ["C", 0.5, 0.8333, 0.355], ["C", 0.5, 0.3333, 0.355], ["C", 0.6667, 0.6667, 0.355], ["C", 0.8333, 0.0, 0.355], ["C", 0.6667, 0.1667, 0.355], ["C", 0.8333, 0.5, 0.355], ["C", 0.0, 0.8333, 0.355], ["C", 0.0, 0.3333, 0.355], ["H", 0.1667, 0.6667, 0.3323], ["H", 0.3333, 0.0, 0.3323], ["H", 0.1667, 0.1667, 0.3323], ["H", 0.3333, 0.5, 0.3323], ["H", 0.5, 0.8333, 0.3323], ["H", 0.5, 0.3333, 0.3323], ["H", 0.6667, 0.6667, 0.3323], ["H", 0.8333, 0.0, 0.3323], ["H", 0.6667, 0.1667, 0.3323], ["H", 0.8333, 0.5, 0.3323], ["H", 0.0, 0.8333, 0.3323], ["H", 0.0, 0.3333, 0.3323], ["Si", 0.9944, 0.4981, 0.9971], ["Si", 0.166, 0.8372, 0.9999], ["Si", 0.0033, 0.001, 0.001], ["Si", 0.171, 0.3403, 0.0005], ["Si", 0.3313, 0.6602, 0.9996], ["Si", 0.3275, 0.1629, 0.0012], ["Si", 0.4908, 0.4932, 0.0024], ["Si", 0.6715, 0.8304, 0.9983], ["Si", 0.5034, 0.0072, 0.9989], ["Si", 0.6655, 0.33, 0.9999], ["Si", 0.8305, 0.6665, 0.0008], ["Si", 0.8368, 0.1681, 0.9996], ["C", 0.1659, 0.6677, 0.0113], ["C", 0.3348, 0.9999, 0.014], ["C", 0.166, 0.17, 0.0144], ["C", 0.3331, 0.5026, 0.0167], ["C", 0.5019, 0.8345, 0.0101], ["C", 0.4979, 0.329, 0.0136], ["C", 0.662, 0.663, 0.0136], ["C", 0.834, 0.9985, 0.0129], ["C", 0.6697, 0.167, 0.0138], ["C", 0.8299, 0.4993, 0.013], ["C", 0.9988, 0.8324, 0.0144], ["C", 0.0011, 0.3354, 0.013], ["Si", 0.1661, 0.6664, 0.0524], ["Si", 0.3338, 0.9999, 0.0536], ["Si", 0.1665, 0.1678, 0.0539], ["Si", 0.3327, 0.5002, 0.0549], ["Si", 0.5004, 0.8335, 0.0523], ["Si", 0.4997, 0.3323, 0.0536], ["Si", 0.6656, 0.6662, 0.0536], ["Si", 0.8334, 0.9996, 0.0532], ["Si", 0.6674, 0.1669, 0.0535], ["Si", 0.8329, 0.4997, 0.0531], ["Si", 0.9999, 0.833, 0.0538], ["Si", 0.0005, 0.334, 0.053], ["C", 0.1667, 0.5, 0.0668], ["C", 0.3333, 0.8333, 0.0668], ["C", 0.1667, 1.0, 0.0668], ["C", 0.3333, 0.3333, 0.0668], ["C", 0.5, 0.6667, 0.0668], ["C", 0.5, 0.1667, 0.0668], ["C", 0.6667, 0.5, 0.0668], ["C", 0.8333, 0.8333, 0.0668], ["C", 0.6667, 1.0, 0.0668], ["C", 0.8333, 0.3333, 0.0668], ["C", 0.0, 0.6667, 0.0668], ["C", 0.0, 0.1667, 0.0668], ["Si", 0.1667, 0.5, 0.107], ["Si", 0.3333, 0.8333, 0.107], ["Si", 0.1667, 1.0, 0.107], ["Si", 0.3333, 0.3333, 0.107], ["Si", 0.5, 0.6667, 0.107], ["Si", 0.5, 0.1667, 0.107], ["Si", 0.6667, 0.5, 0.107], ["Si", 0.8333, 0.8333, 0.107], ["Si", 0.6667, 1.0, 0.107], ["Si", 0.8333, 0.3333, 0.107], ["Si", 0.0, 0.6667, 0.107], ["Si", 0.0, 0.1667, 0.107], ["C", 0.1667, 0.6667, 0.1204], ["C", 0.3333, 0.0, 0.1204], ["C", 0.1667, 0.1667, 0.1204], ["C", 0.3333, 0.5, 0.1204], ["C", 0.5, 0.8333, 0.1204], ["C", 0.5, 0.3333, 0.1204], ["C", 0.6667, 0.6667, 0.1204], ["C", 0.8333, 0.0, 0.1204], ["C", 0.6667, 0.1667, 0.1204], ["C", 0.8333, 0.5, 0.1204], ["C", 0.0, 0.8333, 0.1204], ["C", 0.0, 0.3333, 0.1204], ["Si", 0.1667, 0.6667, 0.1606], ["Si", 0.3333, 0.0, 0.1606], ["Si", 0.1667, 0.1667, 0.1606], ["Si", 0.3333, 0.5, 0.1606], ["Si", 0.5, 0.8333, 0.1606], ["Si", 0.5, 0.3333, 0.1606], ["Si", 0.6667, 0.6667, 0.1606], ["Si", 0.8333, 0.0, 0.1606], ["Si", 0.6667, 0.1667, 0.1606], ["Si", 0.8333, 0.5, 0.1606], ["Si", 0.0, 0.8333, 0.1606], ["Si", 0.0, 0.3333, 0.1606], ["C", 1.0, 0.5, 0.1738], ["C", 0.1667, 0.8333, 0.1738], ["C", 0.0, 0.0, 0.1738], ["C", 0.1667, 0.3333, 0.1738], ["C", 0.3333, 0.6667, 0.1738], ["C", 0.3333, 0.1667, 0.1738], ["C", 0.5, 0.5, 0.1738], ["C", 0.6667, 0.8333, 0.1738], ["C", 0.5, 1.0, 0.1738], ["C", 0.6667, 0.3333, 0.1738], ["C", 0.8333, 0.6667, 0.1738], ["C", 0.8333, 0.1667, 0.1738], ["Si", 1.0, 0.5, 0.2141], ["Si", 0.1667, 0.8333, 0.2141], ["Si", 0.0, 0.0, 0.2141], ["Si", 0.1667, 0.3333, 0.2141], ["Si", 0.3333, 0.6667, 0.2141], ["Si", 0.3333, 0.1667, 0.2141], ["Si", 0.5, 0.5, 0.2141], ["Si", 0.6667, 0.8333, 0.2141], ["Si", 0.5, 1.0, 0.2141], ["Si", 0.6667, 0.3333, 0.2141], ["Si", 0.8333, 0.6667, 0.2141], ["Si", 0.8333, 0.1667, 0.2141], ["C", 0.1667, 0.6667, 0.2275], ["C", 0.3333, 0.0, 0.2275], ["C", 0.1667, 0.1667, 0.2275], ["C", 0.3333, 0.5, 0.2275], ["C", 0.5, 0.8333, 0.2275], ["C", 0.5, 0.3333, 0.2275], ["C", 0.6667, 0.6667, 0.2275], ["C", 0.8333, 0.0, 0.2275], ["C", 0.6667, 0.1667, 0.2275], ["C", 0.8333, 0.5, 0.2275], ["C", 0.0, 0.8333, 0.2275], ["C", 0.0, 0.3333, 0.2275], ["H", 0.1667, 0.6667, 0.2502], ["H", 0.3333, 0.0, 0.2502], ["H", 0.1667, 0.1667, 0.2502], ["H", 0.3333, 0.5, 0.2502], ["H", 0.5, 0.8333, 0.2502], ["H", 0.5, 0.3333, 0.2502], ["H", 0.6667, 0.6667, 0.2502], ["H", 0.8333, 0.0, 0.2502], ["H", 0.6667, 0.1667, 0.2502], ["H", 0.8333, 0.5, 0.2502], ["H", 0.0, 0.8333, 0.2502], ["H", 0.0, 0.3333, 0.2502], ["O", 0.8011, 0.154, 0.615], ["O", 0.2737, 0.1575, 0.7609], ["O", 0.3603, 0.8941, 0.7974], ["O", 0.1875, 0.5652, 0.6562], ["O", 0.9693, 0.4826, 0.9645], ["O", 0.3961, 0.5855, 0.887], ["O", 0.6769, 0.3667, 0.6863], ["P", 0.5726, 0.1758, 0.9433], ["O", 0.1693, 0.6768, 0.7542], ["P", 0.6664, 0.1519, 0.6291], ["O", 0.6689, 0.1736, 0.7206], ["O", 0.6964, 0.8216, 0.9639], ["P", 0.9335, 0.5481, 0.853], ["O", 0.4711, 0.4312, 0.677], ["O", 0.3246, 0.6126, 0.966], ["O", 0.4232, 0.4554, 0.7746], ["O", 0.8119, 0.4076, 0.8394], ["P", 0.8415, 0.1647, 0.9311], ["O", 0.1477, 0.6584, 0.9261], ["Ti", 0.0556, 0.6137, 0.7902], ["O", 0.2978, 0.1101, 0.6178], ["O", 0.1695, 0.0336, 0.7111], ["O", 0.5727, 0.4929, 0.878], ["P", 0.2928, 0.4502, 0.9583], ["O", 0.8233, 0.0295, 0.9203], ["P", 0.2452, 0.0465, 0.7376], ["O", 0.0021, 0.5109, 0.8773], ["O", 0.9905, 0.9499, 0.7869], ["O", 0.6449, 0.8172, 0.6161], ["O", 0.6155, 0.6028, 0.9312], ["P", 0.2649, 0.6147, 0.7628], ["O", 0.026, 0.0022, 0.9667], ["O", 0.9271, 0.3534, 0.6546], ["O", 0.3578, 0.9894, 0.6594], ["O", 0.3071, 0.3294, 0.8685], ["O", 0.8681, 0.6405, 0.8642], ["O", 0.8489, 0.1158, 0.7832], ["O", 0.1275, 0.3616, 0.6196], ["O", 0.9483, 0.7039, 0.7785], ["O", 0.2084, 0.5621, 0.7932], ["Ti", 0.9958, 0.5098, 0.9196], ["P", 0.6351, 0.4868, 0.6866], ["O", 0.4411, 0.4597, 0.9691], ["O", 0.6487, 0.307, 0.9657], ["O", 0.1425, 0.271, 0.7884], ["O", 0.8391, 0.1606, 0.9659], ["O", 0.8726, 0.7311, 0.6193], ["P", 0.433, 0.4962, 0.8691], ["O", 0.6701, 0.5634, 0.7155], ["O", 0.1238, 0.132, 0.8377], ["O", 0.4588, 0.5432, 0.8369], ["O", 0.9749, 0.998, 0.6169], ["O", 0.8642, 0.8739, 0.6643], ["P", 0.309, 0.3118, 0.6874], ["Ti", 0.2575, 0.3268, 0.7554], ["O", 0.9717, 0.7035, 0.6994], ["O", 0.51, 0.7014, 0.662], ["Ti", 0.4851, 0.4417, 0.8082], ["P", 0.7455, 0.065, 0.8083], ["O", 0.9634, 0.3099, 0.9226], ["P", 0.0346, 0.284, 0.7071], ["O", 0.3855, 0.2617, 0.8238], ["O", 0.1499, 0.9012, 0.7552], ["O", 0.01, 0.5166, 0.6156], ["O", 0.1606, 0.0073, 0.9206], ["O", 0.9002, 0.1604, 0.6925], ["O", 0.2934, 0.1396, 0.9673], ["P", 0.5058, 0.6864, 0.6316], ["O", 0.5024, 0.5441, 0.6184], ["O", 0.9762, 0.3928, 0.71], ["O", 0.6076, 0.9047, 0.8025], ["O", 0.4649, 0.1805, 0.9257], ["O", 0.1799, 0.3568, 0.6886], ["O", 0.8504, 0.7978, 0.9199], ["O", 0.3026, 0.0858, 0.8653], ["O", 0.5135, 0.0358, 0.9646], ["O", 0.5305, 0.022, 0.6147], ["O", 0.3426, 0.3162, 0.7189], ["P", 0.5628, 0.1343, 0.7445], ["O", 0.2131, 0.8457, 0.6149], ["O", 0.0959, 0.9118, 0.6495], ["O", 0.0447, 0.6352, 0.8294], ["O", 0.7286, 0.6049, 0.666], ["O", 0.2677, 0.5101, 0.7423], ["Ti", 0.8019, 0.2802, 0.6888], ["O", 0.2569, 0.1969, 0.6663], ["P", 0.744, 0.7302, 0.944], ["Ti", 0.7321, 0.349, 0.8021], ["O", 0.8161, 0.5169, 0.9155], ["O", 0.6652, 0.4728, 0.8038], ["O", 0.9057, 0.4354, 0.7854], ["O", 0.6667, 0.293, 0.618], ["O", 0.2454, 0.3905, 0.9302], ["P", 0.4771, 0.886, 0.7832], ["O", 0.6962, 0.1752, 0.9264], ["O", 0.5988, 0.2482, 0.7667], ["O", 0.1655, 0.8704, 0.966], ["O", 0.8386, 0.0569, 0.8319], ["O", 0.6647, 0.1345, 0.6601], ["P", 0.2551, 0.9721, 0.6377], ["O", 0.8882, 0.8341, 0.7397], ["O", 0.402, 0.0601, 0.7329], ["O", 0.563, 0.999, 0.7588], ["O", 0.824, 0.6808, 0.9668], ["O", 0.0688, 0.2395, 0.7351], ["P", 0.9426, 0.8736, 0.6385], ["Ti", 0.7509, 0.6099, 0.8967], ["P", 0.9859, 0.8455, 0.7638], ["O", 0.6732, 0.1547, 0.8141], ["P", 0.0702, 0.4538, 0.6397], ["O", 0.4322, 0.7402, 0.7669], ["Ti", 0.0124, 0.113, 0.8053], ["P", 0.1624, 0.0045, 0.951], ["O", 0.3743, 0.6863, 0.6156], ["Ti", 0.846, 0.7443, 0.7], ["P", 0.2789, 0.1903, 0.8497]]}, "structure_after_r2scan": {"lattice_angstrom": [[9.228, 5.328, 0.0], [-9.228, 5.328, 0.0], [0.0, 0.0, 47.047]], "sites_fractional": [["Si", 0.0013, 0.502, 0.5821], ["Si", 0.176, 0.8354, 0.5809], ["Si", 0.9966, 0.0001, 0.5824], ["Si", 0.1582, 0.3388, 0.5854], ["Si", 0.3389, 0.6696, 0.5817], ["Si", 0.3255, 0.1568, 0.5841], ["Si", 0.4993, 0.5044, 0.5836], ["Si", 0.6638, 0.8318, 0.5815], ["Si", 0.5042, 0.0026, 0.5796], ["Si", 0.667, 0.3287, 0.5836], ["Si", 0.8409, 0.677, 0.584], ["Si", 0.8299, 0.1659, 0.5799], ["C", 0.1695, 0.6665, 0.5688], ["C", 0.3372, 0.0027, 0.5676], ["C", 0.1642, 0.1706, 0.5718], ["C", 0.3307, 0.4981, 0.5696], ["C", 0.5012, 0.8353, 0.5676], ["C", 0.4974, 0.3316, 0.5731], ["C", 0.6697, 0.6672, 0.5694], ["C", 0.8315, 0.9989, 0.5688], ["C", 0.6674, 0.1695, 0.5667], ["C", 0.8322, 0.5032, 0.5716], ["C", 0.0064, 0.8379, 0.5692], ["C", 0.9964, 0.3337, 0.5685], ["Si", 0.1676, 0.6665, 0.5288], ["Si", 0.3341, 0.0007, 0.5283], ["Si", 0.1663, 0.168, 0.5301], ["Si", 0.3321, 0.4989, 0.5295], ["Si", 0.5001, 0.8335, 0.5282], ["Si", 0.4992, 0.3327, 0.5302], ["Si", 0.6674, 0.6665, 0.5293], ["Si", 0.8327, 0.9993, 0.5287], ["Si", 0.6668, 0.1675, 0.5278], ["Si", 0.8325, 0.5005, 0.5298], ["Si", 0.0011, 0.8341, 0.529], ["Si", 0.9998, 0.3335, 0.5288], ["C", 0.1667, 0.5, 0.5157], ["C", 0.3333, 0.8333, 0.5157], ["C", 0.1667, 1.0, 0.5157], ["C", 0.3333, 0.3333, 0.5157], ["C", 0.5, 0.6667, 0.5157], ["C", 0.5, 0.1667, 0.5157], ["C", 0.6667, 0.5, 0.5157], ["C", 0.8333, 0.8333, 0.5157], ["C", 0.6667, 1.0, 0.5157], ["C", 0.8333, 0.3333, 0.5157], ["C", 0.0, 0.6667, 0.5157], ["C", 0.0, 0.1667, 0.5157], ["Si", 0.1667, 0.5, 0.4755], ["Si", 0.3333, 0.8333, 0.4755], ["Si", 0.1667, 1.0, 0.4755], ["Si", 0.3333, 0.3333, 0.4755], ["Si", 0.5, 0.6667, 0.4755], ["Si", 0.5, 0.1667, 0.4755], ["Si", 0.6667, 0.5, 0.4755], ["Si", 0.8333, 0.8333, 0.4755], ["Si", 0.6667, 1.0, 0.4755], ["Si", 0.8333, 0.3333, 0.4755], ["Si", 0.0, 0.6667, 0.4755], ["Si", 0.0, 0.1667, 0.4755], ["C", 0.1667, 0.6667, 0.462], ["C", 0.3333, 0.0, 0.462], ["C", 0.1667, 0.1667, 0.462], ["C", 0.3333, 0.5, 0.462], ["C", 0.5, 0.8333, 0.462], ["C", 0.5, 0.3333, 0.462], ["C", 0.6667, 0.6667, 0.462], ["C", 0.8333, 0.0, 0.462], ["C", 0.6667, 0.1667, 0.462], ["C", 0.8333, 0.5, 0.462], ["C", 0.0, 0.8333, 0.462], ["C", 0.0, 0.3333, 0.462], ["Si", 0.1667, 0.6667, 0.4219], ["Si", 0.3333, 0.0, 0.4219], ["Si", 0.1667, 0.1667, 0.4219], ["Si", 0.3333, 0.5, 0.4219], ["Si", 0.5, 0.8333, 0.4219], ["Si", 0.5, 0.3333, 0.4219], ["Si", 0.6667, 0.6667, 0.4219], ["Si", 0.8333, 0.0, 0.4219], ["Si", 0.6667, 0.1667, 0.4219], ["Si", 0.8333, 0.5, 0.4219], ["Si", 0.0, 0.8333, 0.4219], ["Si", 0.0, 0.3333, 0.4219], ["C", 1.0, 0.5, 0.4087], ["C", 0.1667, 0.8333, 0.4087], ["C", 0.0, 0.0, 0.4087], ["C", 0.1667, 0.3333, 0.4087], ["C", 0.3333, 0.6667, 0.4087], ["C", 0.3333, 0.1667, 0.4087], ["C", 0.5, 0.5, 0.4087], ["C", 0.6667, 0.8333, 0.4087], ["C", 0.5, 1.0, 0.4087], ["C", 0.6667, 0.3333, 0.4087], ["C", 0.8333, 0.6667, 0.4087], ["C", 0.8333, 0.1667, 0.4087], ["Si", 1.0, 0.5, 0.3684], ["Si", 0.1667, 0.8333, 0.3684], ["Si", 0.0, 0.0, 0.3684], ["Si", 0.1667, 0.3333, 0.3684], ["Si", 0.3333, 0.6667, 0.3684], ["Si", 0.3333, 0.1667, 0.3684], ["Si", 0.5, 0.5, 0.3684], ["Si", 0.6667, 0.8333, 0.3684], ["Si", 0.5, 1.0, 0.3684], ["Si", 0.6667, 0.3333, 0.3684], ["Si", 0.8333, 0.6667, 0.3684], ["Si", 0.8333, 0.1667, 0.3684], ["C", 0.1667, 0.6667, 0.355], ["C", 0.3333, 0.0, 0.355], ["C", 0.1667, 0.1667, 0.355], ["C", 0.3333, 0.5, 0.355], ["C", 0.5, 0.8333, 0.355], ["C", 0.5, 0.3333, 0.355], ["C", 0.6667, 0.6667, 0.355], ["C", 0.8333, 0.0, 0.355], ["C", 0.6667, 0.1667, 0.355], ["C", 0.8333, 0.5, 0.355], ["C", 0.0, 0.8333, 0.355], ["C", 0.0, 0.3333, 0.355], ["H", 0.1667, 0.6667, 0.3323], ["H", 0.3333, 0.0, 0.3323], ["H", 0.1667, 0.1667, 0.3323], ["H", 0.3333, 0.5, 0.3323], ["H", 0.5, 0.8333, 0.3323], ["H", 0.5, 0.3333, 0.3323], ["H", 0.6667, 0.6667, 0.3323], ["H", 0.8333, 0.0, 0.3323], ["H", 0.6667, 0.1667, 0.3323], ["H", 0.8333, 0.5, 0.3323], ["H", 0.0, 0.8333, 0.3323], ["H", 0.0, 0.3333, 0.3323], ["Si", 0.9969, 0.4991, 0.9975], ["Si", 0.1658, 0.836, 0.9999], ["Si", 0.0025, 0.9997, 0.0009], ["Si", 0.1707, 0.3384, 0.0012], ["Si", 0.3316, 0.6604, 0.9998], ["Si", 0.3277, 0.1621, 0.0011], ["Si", 0.4921, 0.4932, 0.0024], ["Si", 0.6713, 0.8296, 0.9983], ["Si", 0.5024, 0.0058, 0.9989], ["Si", 0.6653, 0.3289, 0.9999], ["Si", 0.8299, 0.6651, 0.0008], ["Si", 0.8354, 0.1656, 0.9998], ["C", 0.1664, 0.6674, 0.0114], ["C", 0.3343, 0.9989, 0.0137], ["C", 0.1659, 0.1684, 0.0142], ["C", 0.3337, 0.502, 0.0166], ["C", 0.5019, 0.8339, 0.0097], ["C", 0.4982, 0.3286, 0.0132], ["C", 0.6622, 0.6626, 0.0135], ["C", 0.8337, 0.9976, 0.0126], ["C", 0.6692, 0.1658, 0.0136], ["C", 0.8308, 0.4983, 0.0125], ["C", 0.9981, 0.8311, 0.0141], ["C", 0.0002, 0.3344, 0.0126], ["Si", 0.1664, 0.6667, 0.0526], ["Si", 0.3338, 0.9997, 0.0535], ["Si", 0.1664, 0.1674, 0.0539], ["Si", 0.3327, 0.5, 0.055], ["Si", 0.5004, 0.8335, 0.0523], ["Si", 0.4997, 0.332, 0.0535], ["Si", 0.6656, 0.666, 0.0536], ["Si", 0.8333, 0.9992, 0.0531], ["Si", 0.6671, 0.1665, 0.0534], ["Si", 0.833, 0.4994, 0.053], ["Si", 0.9997, 0.8327, 0.0537], ["Si", 0.0003, 0.3338, 0.053], ["C", 0.1667, 0.5, 0.0668], ["C", 0.3333, 0.8333, 0.0668], ["C", 0.1667, 1.0, 0.0668], ["C", 0.3333, 0.3333, 0.0668], ["C", 0.5, 0.6667, 0.0668], ["C", 0.5, 0.1667, 0.0668], ["C", 0.6667, 0.5, 0.0668], ["C", 0.8333, 0.8333, 0.0668], ["C", 0.6667, 1.0, 0.0668], ["C", 0.8333, 0.3333, 0.0668], ["C", 0.0, 0.6667, 0.0668], ["C", 0.0, 0.1667, 0.0668], ["Si", 0.1667, 0.5, 0.107], ["Si", 0.3333, 0.8333, 0.107], ["Si", 0.1667, 1.0, 0.107], ["Si", 0.3333, 0.3333, 0.107], ["Si", 0.5, 0.6667, 0.107], ["Si", 0.5, 0.1667, 0.107], ["Si", 0.6667, 0.5, 0.107], ["Si", 0.8333, 0.8333, 0.107], ["Si", 0.6667, 1.0, 0.107], ["Si", 0.8333, 0.3333, 0.107], ["Si", 0.0, 0.6667, 0.107], ["Si", 0.0, 0.1667, 0.107], ["C", 0.1667, 0.6667, 0.1204], ["C", 0.3333, 0.0, 0.1204], ["C", 0.1667, 0.1667, 0.1204], ["C", 0.3333, 0.5, 0.1204], ["C", 0.5, 0.8333, 0.1204], ["C", 0.5, 0.3333, 0.1204], ["C", 0.6667, 0.6667, 0.1204], ["C", 0.8333, 0.0, 0.1204], ["C", 0.6667, 0.1667, 0.1204], ["C", 0.8333, 0.5, 0.1204], ["C", 0.0, 0.8333, 0.1204], ["C", 0.0, 0.3333, 0.1204], ["Si", 0.1667, 0.6667, 0.1606], ["Si", 0.3333, 0.0, 0.1606], ["Si", 0.1667, 0.1667, 0.1606], ["Si", 0.3333, 0.5, 0.1606], ["Si", 0.5, 0.8333, 0.1606], ["Si", 0.5, 0.3333, 0.1606], ["Si", 0.6667, 0.6667, 0.1606], ["Si", 0.8333, 0.0, 0.1606], ["Si", 0.6667, 0.1667, 0.1606], ["Si", 0.8333, 0.5, 0.1606], ["Si", 0.0, 0.8333, 0.1606], ["Si", 0.0, 0.3333, 0.1606], ["C", 1.0, 0.5, 0.1738], ["C", 0.1667, 0.8333, 0.1738], ["C", 0.0, 0.0, 0.1738], ["C", 0.1667, 0.3333, 0.1738], ["C", 0.3333, 0.6667, 0.1738], ["C", 0.3333, 0.1667, 0.1738], ["C", 0.5, 0.5, 0.1738], ["C", 0.6667, 0.8333, 0.1738], ["C", 0.5, 1.0, 0.1738], ["C", 0.6667, 0.3333, 0.1738], ["C", 0.8333, 0.6667, 0.1738], ["C", 0.8333, 0.1667, 0.1738], ["Si", 1.0, 0.5, 0.2141], ["Si", 0.1667, 0.8333, 0.2141], ["Si", 0.0, 0.0, 0.2141], ["Si", 0.1667, 0.3333, 0.2141], ["Si", 0.3333, 0.6667, 0.2141], ["Si", 0.3333, 0.1667, 0.2141], ["Si", 0.5, 0.5, 0.2141], ["Si", 0.6667, 0.8333, 0.2141], ["Si", 0.5, 1.0, 0.2141], ["Si", 0.6667, 0.3333, 0.2141], ["Si", 0.8333, 0.6667, 0.2141], ["Si", 0.8333, 0.1667, 0.2141], ["C", 0.1667, 0.6667, 0.2275], ["C", 0.3333, 0.0, 0.2275], ["C", 0.1667, 0.1667, 0.2275], ["C", 0.3333, 0.5, 0.2275], ["C", 0.5, 0.8333, 0.2275], ["C", 0.5, 0.3333, 0.2275], ["C", 0.6667, 0.6667, 0.2275], ["C", 0.8333, 0.0, 0.2275], ["C", 0.6667, 0.1667, 0.2275], ["C", 0.8333, 0.5, 0.2275], ["C", 0.0, 0.8333, 0.2275], ["C", 0.0, 0.3333, 0.2275], ["H", 0.1667, 0.6667, 0.2502], ["H", 0.3333, 0.0, 0.2502], ["H", 0.1667, 0.1667, 0.2502], ["H", 0.3333, 0.5, 0.2502], ["H", 0.5, 0.8333, 0.2502], ["H", 0.5, 0.3333, 0.2502], ["H", 0.6667, 0.6667, 0.2502], ["H", 0.8333, 0.0, 0.2502], ["H", 0.6667, 0.1667, 0.2502], ["H", 0.8333, 0.5, 0.2502], ["H", 0.0, 0.8333, 0.2502], ["H", 0.0, 0.3333, 0.2502], ["O", 0.8021, 0.1512, 0.6146], ["O", 0.278, 0.1114, 0.7605], ["O", 0.3776, 0.872, 0.7956], ["O", 0.1902, 0.5541, 0.6564], ["O", 0.9873, 0.4937, 0.9639], ["O", 0.3652, 0.5241, 0.8849], ["O", 0.6731, 0.3399, 0.6875], ["P", 0.573, 0.1757, 0.9434], ["O", 0.1675, 0.6292, 0.7573], ["P", 0.6676, 0.1468, 0.6293], ["O", 0.6753, 0.1403, 0.7218], ["O", 0.6969, 0.8188, 0.9634], ["P", 0.9276, 0.5252, 0.8547], ["O", 0.4617, 0.3954, 0.6767], ["O", 0.322, 0.6114, 0.9658], ["O", 0.4206, 0.3978, 0.7757], ["O", 0.8138, 0.375, 0.8432], ["P", 0.8376, 0.1577, 0.9315], ["O", 0.1536, 0.6544, 0.9225], ["Ti", 0.0458, 0.564, 0.7922], ["O", 0.2925, 0.1049, 0.6177], ["O", 0.197, 0.9909, 0.71], ["O", 0.5687, 0.4611, 0.8814], ["P", 0.2944, 0.4515, 0.9586], ["O", 0.8194, 0.0243, 0.9194], ["P", 0.2579, 0.9999, 0.7381], ["O", 0.0046, 0.5015, 0.8794], ["O", 0.9919, 0.9004, 0.7863], ["O", 0.6435, 0.8108, 0.6162], ["O", 0.6155, 0.6041, 0.9296], ["P", 0.2624, 0.5685, 0.7673], ["O", 0.0254, 0.0005, 0.9662], ["O", 0.9278, 0.3442, 0.6556], ["O", 0.361, 0.9866, 0.6586], ["O", 0.3111, 0.2704, 0.8713], ["O", 0.856, 0.6141, 0.8639], ["O", 0.8511, 0.0707, 0.7882], ["O", 0.1255, 0.3523, 0.6193], ["O", 0.9431, 0.6522, 0.7762], ["O", 0.2043, 0.5195, 0.7975], ["Ti", 0.9939, 0.499, 0.9216], ["P", 0.6273, 0.4571, 0.6863], ["O", 0.4433, 0.4627, 0.9686], ["O", 0.6534, 0.3076, 0.9653], ["O", 0.1379, 0.2137, 0.7899], ["O", 0.8384, 0.157, 0.9656], ["O", 0.8726, 0.7191, 0.6188], ["P", 0.4237, 0.4404, 0.8703], ["O", 0.6642, 0.5395, 0.7144], ["O", 0.1236, 0.0754, 0.8402], ["O", 0.4485, 0.4821, 0.8382], ["O", 0.9683, 0.9838, 0.6172], ["O", 0.8551, 0.8483, 0.6641], ["P", 0.3009, 0.2828, 0.6886], ["Ti", 0.2502, 0.2751, 0.7567], ["O", 0.965, 0.6722, 0.6934], ["O", 0.5101, 0.6889, 0.6622], ["Ti", 0.4816, 0.3833, 0.8092], ["P", 0.7474, 0.0096, 0.8135], ["O", 0.963, 0.3017, 0.9226], ["P", 0.0338, 0.2561, 0.708], ["O", 0.3826, 0.2037, 0.8255], ["O", 0.1523, 0.8533, 0.7544], ["O", 0.0108, 0.5081, 0.6162], ["O", 0.1601, 0.0061, 0.9206], ["O", 0.9049, 0.1419, 0.6906], ["O", 0.294, 0.1379, 0.9668], ["P", 0.5051, 0.6787, 0.6318], ["O", 0.5011, 0.538, 0.618], ["O", 0.9743, 0.3634, 0.7125], ["O", 0.6099, 0.8552, 0.8045], ["O", 0.4714, 0.1863, 0.9247], ["O", 0.1833, 0.3415, 0.6906], ["O", 0.8526, 0.7898, 0.9196], ["O", 0.3031, 0.0266, 0.8666], ["O", 0.5114, 0.0365, 0.9642], ["O", 0.5321, 0.0189, 0.6144], ["O", 0.3378, 0.2789, 0.7195], ["P", 0.5745, 0.0845, 0.7469], ["O", 0.2149, 0.8437, 0.6147], ["O", 0.0933, 0.9003, 0.6493], ["O", 0.0353, 0.6076, 0.8302], ["O", 0.7151, 0.5699, 0.6643], ["O", 0.2602, 0.46, 0.747], ["Ti", 0.8026, 0.2598, 0.6905], ["O", 0.2345, 0.1669, 0.6676], ["P", 0.7445, 0.7278, 0.9438], ["Ti", 0.7319, 0.2927, 0.8067], ["O", 0.8177, 0.5075, 0.917], ["O", 0.6619, 0.4146, 0.8052], ["O", 0.9025, 0.3817, 0.7888], ["O", 0.6671, 0.2879, 0.6184], ["O", 0.249, 0.3976, 0.9297], ["P", 0.4873, 0.8442, 0.7838], ["O", 0.6957, 0.1718, 0.9261], ["O", 0.6086, 0.1895, 0.7708], ["O", 0.1645, 0.8671, 0.9655], ["O", 0.8356, 0.9829, 0.8353], ["O", 0.6667, 0.1222, 0.66], ["P", 0.2542, 0.9685, 0.6379], ["O", 0.8981, 0.7962, 0.738], ["O", 0.4128, 0.0091, 0.7362], ["O", 0.5814, 0.9469, 0.7582], ["O", 0.8175, 0.672, 0.9663], ["O", 0.063, 0.1957, 0.7344], ["P", 0.9396, 0.8589, 0.6386], ["Ti", 0.7494, 0.5969, 0.898], ["P", 0.9887, 0.7985, 0.7627], ["O", 0.6825, 0.1035, 0.8214], ["P", 0.0693, 0.4438, 0.6405], ["O", 0.4308, 0.6906, 0.7699], ["Ti", 0.0113, 0.0553, 0.8075], ["P", 0.1623, 0.0027, 0.9511], ["O", 0.3749, 0.6814, 0.6158], ["Ti", 0.8415, 0.7145, 0.6984], ["P", 0.2784, 0.1334, 0.8517]]}, "definitions": "The barrier for holes is the channel's valence edge less the insulator's, and that for electrons is the insulator's conduction edge less the channel's. By our own rule, the glass's valence edge passes over one filled level for every 20 anions, which in oxides usually puts it 0.2 to 0.7 eV under the highest, and with nitrogen can put it further. Its conduction edge passes over up to as many empty levels that are spread over fewer than ten atoms.", "run_times": ["r²SCAN and HSE06 on the channel's crystal (8 atoms): 8 s on 16 vCPUs (Intel Xeon).", "melt, quench and vibrations of the glass with PET-MAD, 6 runs (107 atoms): 1,302 to 2,799 s each on 4 vCPUs (AMD EPYC, Intel Xeon).", "r²SCAN relaxation of the glass in the DFT code, 6 runs (107 atoms): 359 to 962 s each on 16 vCPUs (AMD EPYC).", "levels of the glass in the DFT code, once with HSE06 and twice with dielectric-dependent PBE0, 6 runs (107 atoms): 219 to 554 s each on 16 vCPUs (AMD EPYC, Intel Xeon).", "melt and quench of the insulator on the channel with PET-MAD, 10 runs (284 atoms): 1,293 to 3,192 s each on 16 vCPUs (AMD EPYC).", "r²SCAN relaxation of the stack in the DFT code, 10 runs (380 atoms): 332 to 825 s each on 16 vCPUs (AMD EPYC, Intel Xeon)."]}